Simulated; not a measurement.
{"step": "SiCl* → Cl* + Si*", "face": "NiSi(111)", "about": "Part of a network of reactions for the thermal atomic layer deposition of NiSi on itself. The slab was cut from the crystal at rev-vdW-DF2's lattice (a = 5.156, b = 3.364, c = 5.600 Å), and is 8.2 Å thick, with its lowest 57% of atoms held and Ni and Si outermost. In rev-vdW-DF2 it had the lowest surface energy, by only 1 to 3%, of 39 endings of 9 low-index faces that aren't polar, each in its smallest cell, at chemical potentials midway between those of the film's equilibria with its two neighbouring solids. In rev-vdW-DF2's tests of this slab with Cl, CO and an adatom, a finer k-mesh than the energies' moved an energy of adsorption by up to 0.01 eV (0.8%), a wider cell (where the site was the same) by 0.009 eV (0.7%), and more held layers by 0.03 eV (2.3%), where the percentages are of those energies' mean size.", "method": "Plane-wave PAW DFT in our DFT code. rev-vdW-DF2 made the structures and vibrations, from starts that learned potentials proposed, and r²SCAN+rVV10, optB88-vdW and RPBE are single points on those structures. optB88-vdW is close kin to rev-vdW-DF2, so their agreement shows little, and RPBE has no dispersion, so it binds large fragments too weakly. A star marks what is adsorbed. Each fragment is alone in its cell on a clean face, where a film that grows is crowded and rough. Energies are electronic, with no zero-point energy unless they say so. The slab is Ni42Si48, with its lowest 51 atoms held, in a cell of 1.16 nm² by 25 Å, with a dipole correction. Its k-mesh is 2×2 shifted for structures and 3×3 shifted for energies, which are extrapolated from a Gaussian smearing of 0.2 eV. Each energy had a search for lower electronic states. rev-vdW-DF2's also tested for a magnet, and the other methods have spin only where it found one. Wavenumbers are with the slab held still, so by the reduced mass the stretch of a bond to one of its atoms is too low, by up to about half where that atom is much the lighter. Reactants and products are each at their lowest found, and apart, from runs that aren't among those timed here. Atoms count as bonded within 1.22 times the sum of their covalent radii plus 0.1 Å, and hollows of different stacking aren't told apart.", "search": "The learned potential PET-MAD began 18 scans and 40 guesses with the bonds half made, and refined the lowest, which it also tried at 24 other places. Another learned potential climbed from 32 copies of the lowest tops. DFT tried 3 of the lowest paths, and a lower one may exist. Moves between sites and conformers are taken to be faster than the step. One calculator jumped between all these structures, which is the likely cause of any warning on its trajectory's energy.", "known_errors": ["Against 15 barriers of small molecules on Ru, Rh, Ir and NiAl, derived from measurements (three are those of functionals that match molecular beams, one of them RPBE), the mean absolute error was 0.41 eV (46% of the mean size) in rev-vdW-DF2, 0.50 (55%) in r²SCAN+rVV10, 0.35 (39%) in optB88-vdW and 0.16 (18%) in RPBE. On average rev-vdW-DF2 put the 7 from the gas 0.56 eV (77%) too low, the 5 splittings on the surface 0.29 eV (31%) too low and the 3 recombinations 0.28 eV (22%) too high. In rev-vdW-DF2, 29 differences between them of over 0.2 eV (0.87 on average) were 58% off, and 86% had the right sign. So rev-vdW-DF2 missed our pass mark (0.2 eV and 25%, with differences under 50% off and 85% right in sign). RPBE met it. Trends between faces are barely tested. No measured case had a halogen, a precursor or a large ligand, or was on Mo or a silicide.", "A random 162 steps were searched again on PET-MAD alone, about three times as hard and from another seed. In rev-vdW-DF2 its top was over 0.1 eV lower (about 14% of a typical barrier) in 24, and that much higher in 11. Only 10 of the lower ones were converged saddles that lead to the products, and those were at most 0.5 eV lower.", "As a test of the program alone, VASP made r²SCAN+rVV10 single points on the same structures for 1099 steps of smaller fragments without spin. Its barriers differed from our DFT code's by a mean 0.004 eV (0.6% of their mean size), and by at most 0.03."], "outcome": "The top is a saddle that was converged on DFT's forces, with a negative curvature along its mode. DFT relaxations from its two sides gave the structures before and after it. Those could stop at 0.05 eV/Å, so either may be a shelf and no true minimum.", "top_above_the_reactants_eV": {"rev-vdW-DF2": 0.65, "r²SCAN+rVV10": 0.63, "optB88-vdW": 0.72, "RPBE": 0.76, "range": "0.13 eV, 19% of their mean size (0.09 eV without RPBE)"}, "reaction_energy_eV": {"rev-vdW-DF2": -0.37, "r²SCAN+rVV10": -0.43, "optB88-vdW": -0.37, "RPBE": -0.32, "range": "0.11 eV, 30% of their mean size (0.06 eV without RPBE)", "signs": "agree"}, "rates": {"about": "By transition-state theory, at kT/h over the highest in free energy of the top and the two sides, with no tunnelling, diffusion or count of equivalent paths. Where two fragments meet, a constant is per site, and is to be multiplied by both coverages. The adsorbate's atoms vibrate harmonically on a rigid slab, with imaginary modes and those under 50 cm⁻¹ raised to that, which understates the entropy of what is loosely bound.", "°C": [200, 300, 400], "forward": {"rev-vdW-DF2_zero_point_change_to_the_top_eV": -0.01, "rev-vdW-DF2_prefactor_over_the_top_at_300_°C_per_s": "1.6e+12", "log10_rate_constant_per_s": {"rev-vdW-DF2": [5.4, 6.6, 7.4], "r²SCAN+rVV10": [5.6, 6.8, 7.6], "optB88-vdW": [4.6, 5.9, 6.9], "RPBE": [4.2, 5.6, 6.6], "range": [1.4, 1.2, 1.0], "range_without_RPBE": [1.0, 0.9, 0.7]}}, "backward": {"rev-vdW-DF2_zero_point_change_to_the_top_eV": 0.0, "rev-vdW-DF2_prefactor_over_the_top_at_300_°C_per_s": "1.9e+12", "log10_rate_constant_per_s": {"rev-vdW-DF2": [1.4, 3.3, 4.6], "r²SCAN+rVV10": [1.0, 2.9, 4.3], "optB88-vdW": [0.7, 2.7, 4.1], "RPBE": [0.8, 2.8, 4.2], "range": [0.7, 0.6, 0.5], "range_without_RPBE": [0.7, 0.6, 0.5]}}}, "in_rev-vdW-DF2": {"apart": {"SiCl*": "Si to 2 Ni and 3 Si", "Cl*": "Cl to 1 Si", "Si*": "Si to 2 Ni and 3 Si"}, "along_the_path": {"before": {"eV_against_the_top_on_the_structures_mesh": -0.65, "parting_Si1–Cl2_Å": 2.1, "bonded": "Si to 2 Ni and 3 Si"}, "top": {"eV_against_the_top_on_the_structures_mesh": 0.0, "parting_Si1–Cl2_Å": 2.78, "bonded": "Si to 3 Ni and 3 Si; Cl to 1 Si"}, "after": {"eV_against_the_top_on_the_structures_mesh": -0.23, "parting_Si1–Cl2_Å": 3.55, "bonded": "Si to 2 Ni and 3 Si; Cl to 1 Ni and 1 Si"}}, "at_the_top": {"bonds_to_the_slab_Å": {"Si1–Si(s)": [2.28, 2.35, 2.64], "Si1–Ni(s)": [2.31, 2.34, 2.49], "Cl2–Si(s)": [2.17]}, "bader_charge_e": -0.65, "bader_charges_e": {"Si1": 0.03, "Cl2": -0.68}, "work_function_eV": {"clean": 4.92, "with_it": 4.91}, "d_band_centre_of_the_bonded_atoms_when_clean_eV": -2.14, "largest_move_of_a_slab_atom_Å": 0.6, "wavenumbers_cm-1": "32i 87 160 272 307 394", "structure_Å": "Si1 0.00 0.00 0.09; Cl2 1.87 -0.38 2.11; Ni(s) 1.03 -1.54 -1.57; Ni(s) 1.49 1.05 -1.33; Si(s) -0.56 2.12 -0.76; Si(s) -0.98 -2.05 -0.06; Ni(s) -2.29 0.30 -0.25; Si(s) 2.55 -0.67 0.06"}}, "run_times": ["a search for a fragment's poses with the learned potential PET-MAD (92 atoms): 185 s on 16 vCPUs (AMD EPYC).", "a search for a step's saddles with the learned potential PET-MAD (92 atoms): 1,114 s on 16 vCPUs (AMD EPYC).", "rev-vdW-DF2 search for a saddle and its ends in our DFT code, with the learned potential PET-MAD choosing the steps, 2 runs (92 atoms): 483 to 626 s each on 16 vCPUs (AMD EPYC).", "rev-vdW-DF2 relaxation of a slab in our DFT code (90 atoms): 40 s on 16 vCPUs (AMD EPYC).", "rev-vdW-DF2 single point on a slab in our DFT code, with a search for lower electronic states, 3 runs (90 to 92 atoms): 27 to 363 s each on 16 vCPUs (AMD EPYC).", "r²SCAN+rVV10 single point on a slab in our DFT code, with a search for lower electronic states, 2 runs (90 to 92 atoms): 126 to 155 s each on 16 vCPUs (AMD EPYC).", "optB88-vdW single point on a slab in our DFT code, with a search for lower electronic states, 2 runs (90 to 92 atoms): 44 to 52 s each on 16 vCPUs (AMD EPYC).", "RPBE single point on a slab in our DFT code, with a search for lower electronic states, 2 runs (90 to 92 atoms): 29 to 56 s each on 16 vCPUs (AMD EPYC).", "searches for saddles and their ends with a learned potential, and not DFT (92 atoms): 25 s on one shared H100.", "rev-vdW-DF2 force constants of an adsorbate by finite differences in our DFT code (92 atoms): 212 s on 16 vCPUs (AMD EPYC)."]}